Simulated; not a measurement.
{"series": "Ions by the loss of H from SiHClX2, in the gas", "what_changes": "the ligand X", "about": "These values are gathered from the members' own records, and the series may have further members that aren't given here. A pair of members is compared in the methods that have both. The methods disagree on it if two put it in opposite orders, each by more than any stated margin, and it's otherwise too close to tell if one is within that margin. Signs are counted likewise. A percentage is null where the mean size is within the margin. Agreement between methods doesn't show that they're right.", "quantities": [{"quantity": "the threshold at 0 K of dissociative attachment, with the electron on what is lost, in eV", "methods_and_checks": ["A threshold is the least energy that an electron has to bring for the parts at rest, with no barrier or resonance calculated, and a negative one means that the step gives out energy. Single points in PySCF, in a triple-zeta basis with diffuse functions (quadruple zeta for CCSD(T)), on ωB97X-D3(BJ) structures, with a shared spin–orbit shift and, unless the value is vertical, zero-point energy. A member may never have been made. Each ion has the lowest form that any start reached. Other isomers weren't searched for, and may lie lower. Thresholds of attachment aren't checked against measurements."], "members": [{"member": "e⁻ + SiHMe2Cl → SiMe2Cl + H⁻ (X = Me)", "ωB97M-V": 3.25, "PBE0-D3(BJ)": 3.17, "r²SCAN-D4": 3.09, "B2GP-PLYP-D3(BJ)": 3.37, "CCSD(T)": 3.26}, {"member": "e⁻ + SiHF2Cl → SiF2Cl + H⁻ (X = F)", "ωB97M-V": 3.39, "PBE0-D3(BJ)": 3.33, "r²SCAN-D4": 3.24, "B2GP-PLYP-D3(BJ)": 3.54, "CCSD(T)": 3.45}, {"member": "e⁻ + SiHClBr2 → SiClBr2 + H⁻ (X = Br)", "ωB97M-V": 3.05, "PBE0-D3(BJ)": 2.99, "r²SCAN-D4": 2.89, "B2GP-PLYP-D3(BJ)": 3.17, "CCSD(T)": 3.1}, {"member": "e⁻ + SiHClI2 → SiClI2 + H⁻ (X = I)", "ωB97M-V": 2.9, "PBE0-D3(BJ)": 2.84, "r²SCAN-D4": 2.74, "B2GP-PLYP-D3(BJ)": 3.01, "CCSD(T)": 2.94}], "agreement": {"margin": 0.05, "all methods": {"on_each_member's_sign": {"agree": 4, "disagree": 0}, "on_each_pair's_order": {"agree": 6, "disagree": 0}}, "PBE0-D3(BJ) against ωB97M-V": {"on_each_member's_sign": {"agree": 4, "disagree": 0}, "on_each_pair's_order": {"agree": 6, "disagree": 0}, "mean_difference": -0.065, "mean_absolute_difference_as_percent_of_the_mean_size": 2.1, "mean_absolute_difference_in_changes_between_members_as_percent_of_their_mean_size": 3.6}, "r²SCAN-D4 against ωB97M-V": {"on_each_member's_sign": {"agree": 4, "disagree": 0}, "on_each_pair's_order": {"agree": 6, "disagree": 0}, "mean_difference": -0.157, "mean_absolute_difference_as_percent_of_the_mean_size": 5.0, "mean_absolute_difference_in_changes_between_members_as_percent_of_their_mean_size": 1.8}, "B2GP-PLYP-D3(BJ) against ωB97M-V": {"on_each_member's_sign": {"agree": 4, "disagree": 0}, "on_each_pair's_order": {"agree": 6, "disagree": 0}, "mean_difference": 0.125, "mean_absolute_difference_as_percent_of_the_mean_size": 4.0, "mean_absolute_difference_in_changes_between_members_as_percent_of_their_mean_size": 7.2}, "CCSD(T) against ωB97M-V": {"on_each_member's_sign": {"agree": 4, "disagree": 0}, "on_each_pair's_order": {"agree": 6, "disagree": 0}, "mean_difference": 0.04, "mean_absolute_difference_as_percent_of_the_mean_size": 1.3, "mean_absolute_difference_in_changes_between_members_as_percent_of_their_mean_size": 9.6}}}, {"quantity": "the threshold at 0 K of dissociative ionisation, in eV", "methods_and_checks": ["A threshold is the least energy that an electron has to bring for the parts at rest, with no barrier or resonance calculated, and a negative one means that the step gives out energy. Single points in PySCF, in a triple-zeta basis with diffuse functions (quadruple zeta for CCSD(T)), on ωB97X-D3(BJ) structures, with a shared spin–orbit shift and, unless the value is vertical, zero-point energy. A member may never have been made. Each ion has the lowest form that any start reached. Other isomers weren't searched for, and may lie lower. The check that follows covers only the members that are marked as within it. On 16 measured thresholds of dissociative ionisation (of halomethanes, three hydrides and three carbonyls), ωB97M-V is off by a mean of 0.25 eV (2.1%), which passes the limit of 3% that was set beforehand, as do its trends."], "members": [{"member": "e⁻ + SiHMe2Cl → SiMe2Cl⁺ + H + 2 e⁻ (X = Me)", "ωB97M-V": 10.58, "PBE0-D3(BJ)": 10.51, "r²SCAN-D4": 10.57, "B2GP-PLYP-D3(BJ)": 10.55, "CCSD(T)": 10.72}, {"member": "e⁻ + SiHF2Cl → SiF2Cl⁺ + H + 2 e⁻ (X = F)", "ωB97M-V": 12.6, "PBE0-D3(BJ)": 12.59, "r²SCAN-D4": 12.6, "B2GP-PLYP-D3(BJ)": 12.59, "CCSD(T)": 12.69}, {"member": "e⁻ + SiHClBr2 → SiClBr2⁺ + H + 2 e⁻ (X = Br)", "ωB97M-V": 11.41, "PBE0-D3(BJ)": 11.33, "r²SCAN-D4": 11.35, "B2GP-PLYP-D3(BJ)": 11.33, "CCSD(T)": 11.47}, {"member": "e⁻ + SiHClI2 → SiClI2⁺ + H + 2 e⁻ (X = I)", "ωB97M-V": 11.02, "PBE0-D3(BJ)": 10.9, "r²SCAN-D4": 10.91, "B2GP-PLYP-D3(BJ)": 10.87, "CCSD(T)": 11.02}], "agreement": {"margin": 0.05, "all methods": {"on_each_member's_sign": {"agree": 4, "disagree": 0}, "on_each_pair's_order": {"agree": 6, "disagree": 0}}, "PBE0-D3(BJ) against ωB97M-V": {"on_each_member's_sign": {"agree": 4, "disagree": 0}, "on_each_pair's_order": {"agree": 6, "disagree": 0}, "mean_difference": -0.07, "mean_absolute_difference_as_percent_of_the_mean_size": 0.6, "mean_absolute_difference_in_changes_between_members_as_percent_of_their_mean_size": 5.3}, "r²SCAN-D4 against ωB97M-V": {"on_each_member's_sign": {"agree": 4, "disagree": 0}, "on_each_pair's_order": {"agree": 6, "disagree": 0}, "mean_difference": -0.045, "mean_absolute_difference_as_percent_of_the_mean_size": 0.4, "mean_absolute_difference_in_changes_between_members_as_percent_of_their_mean_size": 5.9}, "B2GP-PLYP-D3(BJ) against ωB97M-V": {"on_each_member's_sign": {"agree": 4, "disagree": 0}, "on_each_pair's_order": {"agree": 6, "disagree": 0}, "mean_difference": -0.0675, "mean_absolute_difference_as_percent_of_the_mean_size": 0.6, "mean_absolute_difference_in_changes_between_members_as_percent_of_their_mean_size": 7.3}, "CCSD(T) against ωB97M-V": {"on_each_member's_sign": {"agree": 4, "disagree": 0}, "on_each_pair's_order": {"agree": 6, "disagree": 0}, "mean_difference": 0.0725, "mean_absolute_difference_as_percent_of_the_mean_size": 0.6, "mean_absolute_difference_in_changes_between_members_as_percent_of_their_mean_size": 7.0}}}, {"quantity": "the threshold at 0 K of dissociative attachment, with the electron on what remains, in eV", "methods_and_checks": ["A threshold is the least energy that an electron has to bring for the parts at rest, with no barrier or resonance calculated, and a negative one means that the step gives out energy. Single points in PySCF, in a triple-zeta basis with diffuse functions (quadruple zeta for CCSD(T)), on ωB97X-D3(BJ) structures, with a shared spin–orbit shift and, unless the value is vertical, zero-point energy. A member may never have been made. Each ion has the lowest form that any start reached. Other isomers weren't searched for, and may lie lower. Thresholds of attachment aren't checked against measurements."], "members": [{"member": "e⁻ + SiHMe2Cl → SiMe2Cl⁻ + H (X = Me)", "ωB97M-V": 2.41, "PBE0-D3(BJ)": 2.39, "r²SCAN-D4": 2.46, "B2GP-PLYP-D3(BJ)": 2.45, "CCSD(T)": 2.43}, {"member": "e⁻ + SiHF2Cl → SiF2Cl⁻ + H (X = F)", "ωB97M-V": 1.39, "PBE0-D3(BJ)": 1.4, "r²SCAN-D4": 1.51, "B2GP-PLYP-D3(BJ)": 1.49, "CCSD(T)": 1.54}, {"member": "e⁻ + SiHClBr2 → SiClBr2⁻ + H (X = Br)", "ωB97M-V": 0.66, "PBE0-D3(BJ)": 0.64, "r²SCAN-D4": 0.73, "B2GP-PLYP-D3(BJ)": 0.7, "CCSD(T)": 0.75}, {"member": "e⁻ + SiHClI2 → SiClI2⁻ + H (X = I)", "ωB97M-V": 0.39, "PBE0-D3(BJ)": 0.38, "r²SCAN-D4": 0.46, "B2GP-PLYP-D3(BJ)": 0.44, "CCSD(T)": 0.49}], "agreement": {"margin": 0.05, "all methods": {"on_each_member's_sign": {"agree": 4, "disagree": 0}, "on_each_pair's_order": {"agree": 6, "disagree": 0}}, "PBE0-D3(BJ) against ωB97M-V": {"on_each_member's_sign": {"agree": 4, "disagree": 0}, "on_each_pair's_order": {"agree": 6, "disagree": 0}, "mean_difference": -0.01, "mean_absolute_difference_as_percent_of_the_mean_size": 1.2, "mean_absolute_difference_in_changes_between_members_as_percent_of_their_mean_size": 1.5}, "r²SCAN-D4 against ωB97M-V": {"on_each_member's_sign": {"agree": 4, "disagree": 0}, "on_each_pair's_order": {"agree": 6, "disagree": 0}, "mean_difference": 0.0775, "mean_absolute_difference_as_percent_of_the_mean_size": 6.4, "mean_absolute_difference_in_changes_between_members_as_percent_of_their_mean_size": 3.1}, "B2GP-PLYP-D3(BJ) against ωB97M-V": {"on_each_member's_sign": {"agree": 4, "disagree": 0}, "on_each_pair's_order": {"agree": 6, "disagree": 0}, "mean_difference": 0.0575, "mean_absolute_difference_as_percent_of_the_mean_size": 4.7, "mean_absolute_difference_in_changes_between_members_as_percent_of_their_mean_size": 2.8}, "CCSD(T) against ωB97M-V": {"on_each_member's_sign": {"agree": 4, "disagree": 0}, "on_each_pair's_order": {"agree": 6, "disagree": 0}, "mean_difference": 0.09, "mean_absolute_difference_as_percent_of_the_mean_size": 7.4, "mean_absolute_difference_in_changes_between_members_as_percent_of_their_mean_size": 5.9}}}]}